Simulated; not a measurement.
{"formula": "KLi3PbO4", "space_group": "P-1", "property": "quasiparticle band gap", "method": {"name": "G₀W₀ from r²SCAN, without phonons or spin–orbit coupling, but for the values that name the coupling", "program": "dft", "known_error": "In our tests on nine simple compounds of Tl, Pb or Bi, G₀W₀ from r²SCAN was 0.3 eV too wide on average with spin–orbit coupling."}, "notes": ["For the gap with spin–orbit coupling, each band edge is moved as the coupling moves it in r²SCAN.", "Excitons absorb light below this gap: by some tens of meV in a covalent semiconductor, by up to several tenths of an eV in an oxide, and by 1 to 4 eV where molecular ions or separate groups, such as NO₂⁻ or VO₄³⁻, hold them.", "The DFT code gives the quasiparticle levels, and our own scripts extrapolate them in plane waves and k-points and interpolate them onto a denser mesh of k-points.", "Coordinates of k are in the reciprocal axes of the conventional cell."], "caution": "Some of these results are doubtful; see the notes after them.", "structure": {"cell": {"a": 5.934, "b": 5.919, "c": 6.942, "alpha": 71.9, "beta": 73.08, "gamma": 88.25}, "sites": [["K", "2i", 0.011, 0.4888, 0.25], ["Li", "2i", 0.1279, 0.0514, 0.0927], ["Li", "2i", 0.1644, 0.0661, 0.5531], ["Li", "2i", 0.4607, 0.6834, 0.8452], ["Pb", "2i", 0.4936, 0.2435, 0.7037], ["O", "2i", 0.1719, 0.8807, 0.3657], ["O", "2i", 0.2328, 0.9397, 0.8327], ["O", "2i", 0.3281, 0.3446, 0.9702], ["O", "2i", 0.3615, 0.3622, 0.4353]], "relaxed_in": "r²SCAN", "starting_structure": "a measured one from the Crystallography Open Database"}, "values": {"band_gap_eV": 3.75, "gap_type": "indirect", "valence_top_at": "zone-boundary point k = (0.5, 0, 0.5)", "conduction_bottom_at": "Γ", "least_direct_gap_eV": 3.82, "least_direct_gap_at": "Γ", "numerical_error_eV": 0.06, "quasiparticle_weight_at_valence_top": 0.73, "quasiparticle_weight_at_conduction_bottom": 0.79, "gap_between_the_same_states_in_r²SCAN_eV": 2.13, "gap_between_the_same_states_with_bare_exchange_eV": 9.7, "band_gap_with_spin_orbit_eV": 3.76, "least_direct_gap_with_spin_orbit_eV": 3.84}, "ground_state": {"method": "r²SCAN", "program": "dft", "energy_above_hull_meV_per_atom": 0, "band_gap_eV": 2.09, "band_gap_with_spin_orbit_eV": 2.11, "magnetic_order": "none"}, "notes_on_the_results": {"notes": ["In r²SCAN the valence-band top is at a point near k = (0.14, −0.14, 0.27), where G₀W₀'s band is too near its own top to tell which is higher.", "On 27 k-points, with the screening and the empty bands cut off at 100 eV, G₀W₀'s gap is an unconverged 3.51 eV. Extrapolating the mesh, from 16 and 27 points, changes that by 0.00 eV. Extrapolating the basis, by runs with harder PAW files and cutoffs of up to 260 eV on a coarser mesh, and by a remainder that is fitted to higher cutoffs in small cells, changes it by +0.24 eV. The numerical error is about ±0.06 eV, mostly from the basis.", "Spin–orbit coupling changes r²SCAN's gap by under 0.02 eV."]}, "run_times": {"this_property": ["G₀W₀@r²SCAN quasiparticle energies with their ground state, 4 runs (18 atoms): from 13 s (2 k-points, 558 bands, 100 eV screening cutoff) to 89 s (16 k-points, 558 bands, 100 eV screening cutoff) on 4 vCPUs (Intel Xeon), summing to 2.9 min.", "G₀W₀@r²SCAN quasiparticle energies with their ground state, 2 runs (18 atoms): 31 s (3×3×3 k-mesh, 558 bands, 100 eV screening cutoff) and 44 s (2 k-points, 2,170 bands, 260 eV screening cutoff) on 16 vCPUs (Intel Xeon).", "r²SCAN single point with band energies, 2 runs (18 atoms, 48 k-points): 14 s (bands at 2 k-points) and 19 s (bands at 17 k-points) on 4 vCPUs (Intel Xeon).", "r²SCAN+SOC single point with band energies (18 atoms, 48 k-points, with a search for the band edges over many further k-points): 17 s on 16 vCPUs (Intel Xeon).", "Together these used 38 vCPU-minutes."]}}